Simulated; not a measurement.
{"formula": "Mg3Nb6O11", "space_group": "P-3m1", "property": "Raman spectrum", "method": {"name": "harmonic modes at Γ, from force constants, Born charges and Raman tensors by perturbation theory in r²SCAN, with Placzek's formula for a powder's areas at 532 nm and 300 K, off resonance", "program": "The DFT code, with our own scripts for the modes, their symmetries and their areas", "known_error": "In our tests on 40 insulators, half of 110 measured Raman lines were met within 1.4%, and nine in ten within 7%; the line of largest area was the one that is measured strongest in 8 of 10 crystals (whose spectra we took from memory), and no efficiency was set against a measured one."}, "notes": ["Strongest means of largest area. Widths aren't calculated, and a narrow line may stand taller.", "Only a few kinds of bond are examined in naming a mode's motion, so it may also stretch others."], "caution": "Some of these results are doubtful; see the notes after them.", "values": {"lines_allowed_by_symmetry": 14, "strongest_line_cm-1": 382, "strongest_line_percent_of_area": 65, "strongest_line_efficiency_1e-9_per_cm_per_sr": 8000, "total_efficiency_1e-9_per_cm_per_sr": 12000, "lines": [{"frequency_cm-1": 160, "symmetry": "Eg", "area_percent_of_strongest": 1, "kinetic_energy_and_motion": "Nb 84%"}, {"frequency_cm-1": 221, "symmetry": "Eg", "area_percent_of_strongest": 8, "kinetic_energy_and_motion": "Nb 90%"}, {"frequency_cm-1": 262, "symmetry": "Eg", "area_percent_of_strongest": 5, "kinetic_energy_and_motion": "Mg 42%, Nb 39%, O 19%"}, {"frequency_cm-1": 282, "symmetry": "A1g", "area_percent_of_strongest": 21, "kinetic_energy_and_motion": "Mg 72%, O 22%"}, {"frequency_cm-1": 292, "symmetry": "A1g", "area_percent_of_strongest": "<1", "kinetic_energy_and_motion": "Nb 87%"}, {"frequency_cm-1": 323, "symmetry": "Eg", "area_percent_of_strongest": 11, "kinetic_energy_and_motion": "Nb 54%, O 36%"}, {"frequency_cm-1": 358, "symmetry": "Eg", "area_percent_of_strongest": 1, "kinetic_energy_and_motion": "O 87%; stretches Nb–O"}, {"frequency_cm-1": 382, "symmetry": "A1g", "area_percent_of_strongest": 100, "kinetic_energy_and_motion": "Nb 91%"}, {"frequency_cm-1": 408, "symmetry": "Eg", "area_percent_of_strongest": "<1", "kinetic_energy_and_motion": "O 60%, Mg 27%"}, {"frequency_cm-1": 469, "symmetry": "Eg", "area_percent_of_strongest": "<1", "kinetic_energy_and_motion": "O 85%; stretches Nb–O"}, {"frequency_cm-1": 489, "symmetry": "A1g", "area_percent_of_strongest": 5, "kinetic_energy_and_motion": "O 94%; stretches Mg–O"}, {"frequency_cm-1": 543, "symmetry": "A1g", "area_percent_of_strongest": "<1", "kinetic_energy_and_motion": "O 80%, Mg 18%; stretches Mg–O"}, {"frequency_cm-1": 593, "symmetry": "Eg", "area_percent_of_strongest": "<1", "kinetic_energy_and_motion": "O 92%; stretches Nb–O and Mg–O"}, {"frequency_cm-1": 709, "symmetry": "A1g", "area_percent_of_strongest": "<1", "kinetic_energy_and_motion": "O 89%; stretches Nb–O"}], "optical_modes_by_where_symmetry_allows_them": {"Raman": "6A1g + 8Eg", "infrared": "8A2u + 11Eu", "neither Raman nor infrared": "3A1u + 2A2g"}, "mean_electronic_permittivity": 6.8}, "structure": {"cell": {"a": 6.049, "c": 7.467}, "sites": [["Mg", "1a", 0, 0, 0], ["Mg", "2d", "1/3", "2/3", 0.0765], ["Nb", "6i", 0.1544, 0.8456, 0.653], ["O", "2d", "1/3", "2/3", 0.8123], ["O", "3f", 0.5, 0, 0.5], ["O", "6i", 0.1559, 0.8441, 0.1733]], "relaxed_in": "r²SCAN", "starting_structure": "a measured one from the Crystallography Open Database"}, "ground_state": {"method": "r²SCAN", "program": "dft", "energy_above_hull_meV_per_atom": 0, "magnetic_order": "none"}, "notes_on_the_results": {"notes": ["In the vibration at 382 cm⁻¹, with the largest move of an atom taken as 0.1 Å, the first-order changes of length include −0.01 to +0.11 Å for Mg–O (1.97 to 2.08 Å long, and changing most at 1.97) and −0.05 to +0.09 Å for Nb–O (2.08 to 2.22 Å long, and changing most at 2.22).", "With a least direct gap of only 1.00 eV in r²SCAN, the Raman strengths are rough, and in our test a gap of 1.2 eV gave ZnO the wrong strongest line. They grow fast as a gap narrows, so any error in the gap shows in them, and a laser of 2.33 eV that is near the real gap, or above it, gives other strengths, by resonance.", "A separate calculation of its harmonic spectrum, by frozen waves, found no imaginary mode at its own wavevectors.", "The remaining notes are on the crystal's structure and ground state.", "At its size, the gap in r²SCAN is typically 20 to 40% too narrow, by our tests, and can be under half the real one."]}, "run_times": {"this_property": ["r²SCAN DFPT Γ-point phonons, permittivity and Born charges with their ground state (20 atoms, 5×5×5 k-mesh, further k-points of its own for the field's response): 3.2 min on 4 vCPUs (Intel Xeon Platinum 8488C).", "r²SCAN DFPT Raman tensors and χ⁽²⁾ with their ground state (20 atoms, 48 k-points, further k-points of its own for the field's response): 1.8 min on 16 vCPUs (AMD EPYC).", "Together these used 42 vCPU-minutes."]}}